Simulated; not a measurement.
{"formula": "Sc4MnGa3", "space_group": "R-3m", "property": "magnetic ordering temperature, exchange couplings and magnons", "method": {"name": "r²SCAN linear response, with a classical Monte Carlo", "program": "The DFT code and UppASD 6.0.2"}, "notes": ["The spins are turned slightly, with all the electrons free to relax, and the energy is mapped on E = −Σ J e·e over pairs of unit vectors, so a positive J favours parallel spins.", "The Curie–Weiss temperature is much rougher than an ordering temperature, and can have the wrong sign where couplings compete.", "A coupling's neighbours are the number of such pairs that an atom of its first site has, on average.", "An element's sites are numbered as they come in the structure.", "The remaining notes are on the crystal's structure and ground state.", "r²SCAN can give a metal moments that are too large, or that the real one lacks, and can choose the wrong order."], "structure": {"cell": {"a": 4.728, "c": 23.409}, "sites": [["Sc", "6c", 0, 0, 0.1273], ["Sc", "6c", 0, 0, 0.3775], ["Mn", "3a", 0, 0, 0], ["Ga", "3b", 0, 0, 0.5], ["Ga", "6c", 0, 0, 0.2565]], "relaxed_in": "r²SCAN", "starting_structure": "a calculated one from the Alexandria database"}, "values": {"curie_temperature_K": 418, "mean_field_temperature_K": 568, "curie_weiss_temperature_K": 568, "model_keeps_the_order": true, "magnon_bandwidth_meV": 140, "spin_wave_stiffness_meV_Å2": 527, "exchange_stiffness_pJ_per_m": 4.0, "mean_spins_with_what_they_induce_μB": {"Mn": 2.85}, "chief_couplings": [{"pair": "Mn–Mn", "distance_Å": 4.73, "neighbours": 6, "J_meV": 20.0}, {"pair": "Mn–Mn", "distance_Å": 8.19, "neighbours": 6, "J_meV": 1.7}, {"pair": "Mn–Mn", "distance_Å": 8.27, "neighbours": 6, "J_meV": 2.0}]}, "ground_state": {"method": "r²SCAN", "program": "dft", "energy_above_hull_meV_per_atom": 78, "magnetic_order": "ferromagnetic"}, "notes_on_the_results": {"notes": ["In this calculation it is a metal. The moments on Sc1 (0.26 μB) and Sc2 (0.19 μB) count as induced, and not as spins. Induced moments are by Hirshfeld's partitioning.", "All of one atom's couplings add up to: Mn +147 meV. The model fades them out between 12 and 24 Å, and each sum is of the faded ones, though the chief couplings are given whole.", "In the model this order is stable against every small turn, so no spiral, canting or other order lies lower.", "The magnons are from linear spin-wave theory without anisotropy. Their stiffness is the geometric mean of three principal values that run from 360 to 630 meV Å². The higher magnons would be broadened by the electrons' spin flips.", "The response is on a k-mesh of 784 points, with a smearing of 0.1 eV.", "A metal's distant couplings converge slowly. In our test on 142 metals of up to 16 atoms, by the force theorem, a k-mesh 1.5 times as fine, with the couplings faded out by 36 Å, changed the mean-field temperature by a median 1%. It changed those stiffnesses and magnon speeds that we would give as values by a median 3%, and one in ten by over 14%, and it reversed the order's stability against small turns in 9 of the metals."]}, "run_times": {"this_property": ["r²SCAN single point (8 atoms, 108 k-points, spin-polarised, light settings): 9 s on 4 vCPUs (AMD EPYC).", "r²SCAN single point with exchange couplings (8 atoms, 784 k-points, spin-polarised): 18 min on 4 vCPUs (Intel Xeon).", "UppASD, classical Heisenberg Monte Carlo temperature scan with the model's ground state and spin waves (1 spin and 190 couplings per cell, supercells of some thousands of spins): 3.2 min on 2 vCPUs (AMD EPYC).", "Together these used 78 vCPU-minutes."]}}